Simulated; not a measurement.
{"formula": "Hf3Ag4", "space_group": "I4/mmm", "property": "magnetic moments under pressure", "method": {"name": "r²SCAN, from cells of slightly less and more volume with the shape and atoms relaxed, at 0 K", "program": "dft", "known_error": "In our tests of r²SCAN on three strongly magnetic metals, the net moment's fall with pressure was within 12% of the measured one in two of them, but three times too small in YFe₂, and in 29 crystals whose d ln m/d ln V was 1 or more, another meta-GGA found no magnetic order in half, and typically differed by a factor of two in the rest."}, "notes": ["The values leave out spin–orbit coupling.", "The remaining notes are on the crystal's structure and ground state.", "r²SCAN can give a metal moments that are too large, or that the real one lacks, and can choose the wrong order."], "caution": "The crystal's structure or ground state is in some doubt; see the notes after the results.", "values": {"log_moment_slope_with_log_volume": 0.52, "hydrostatic_bulk_modulus_GPa": 129}, "structure": {"cell": {"a": 3.462, "c": 22.101}, "sites": [["Hf", "2a", 0, 0, 0], ["Hf", "4e", 0, 0, 0.2916], ["Ag", "4e", 0, 0, 0.1363], ["Ag", "4e", 0, 0, 0.4299]], "relaxed_in": "r²SCAN", "starting_structure": "a calculated one, made by putting other elements into a structure from the Materials Project or the Crystallography Open Database and relaxing it with the learned potential PET-OMat"}, "ground_state": {"method": "r²SCAN", "program": "dft", "energy_above_hull_meV_per_atom": 27, "magnetic_order": "antiferromagnetic", "kind_of_order_is_decided_in_this_method": false}, "notes_on_the_results": {"notes": ["With 2% less and more volume (steps of 0.02 in ln V), and the shape and atoms relaxed, in the same magnetic order, the pressure changes by +2.70 and −2.46 GPa, which is a bulk modulus of 129 GPa. Each 1% of volume changes a by 0.33% and c by 0.35%.", "The integral of the spin density's size, which is 0.07 μB per atom, changes by −1.00% when squeezed and by +1.09% when stretched, so d ln m/d ln V is 0.52.", "The remaining notes are on the crystal's structure and ground state.", "The magnetic order is undecided, since the lowest states are too close to rank with confidence."]}, "run_times": {"this_property": ["r²SCAN relaxation in a fixed cell, 7 runs (14 atoms, 392 k-points, spin-polarised): from 36 s to 66 s (both of those: 2 steps) on 16 vCPUs, summing to 5.7 min."]}}